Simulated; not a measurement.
{"formula": "MnCu5In2", "space_group": "P4/mmm", "property": "altermagnetism and spin splitting", "method": {"name": "r²SCAN", "program": "dft", "known_error": "Its classing of a given order agreed with a second analysis for all 137 antiferromagnets in our tests, so it is as sure as the calculated order and structure."}, "notes": ["The remaining notes are on the crystal's structure and ground state.", "r²SCAN can give a metal moments that are too large, or that the real one lacks, and can choose the wrong order."], "caution": "The crystal's structure or ground state is in some doubt; see the notes after the results.", "values": {"is_altermagnet": false, "largest_spin_moment_within_a_sphere_μB": 3.96}, "structure": {"cell": {"a": 4.362, "c": 6.008}, "sites": [["Mn", "1a", 0, 0, 0], ["Cu", "1d", 0.5, 0.5, 0.5], ["Cu", "4i", 0, 0.5, 0.2564], ["In", "1b", 0, 0, 0.5], ["In", "1c", 0.5, 0.5, 0]], "relaxed_in": "r²SCAN", "starting_structure": "a calculated one from the Open Quantum Materials Database"}, "ground_state": {"method": "r²SCAN", "program": "dft", "energy_above_hull_meV_per_atom": 54, "magnetic_order": "antiferromagnetic"}, "notes_on_the_results": {"notes": ["In the calculated order, spins are parallel out to 4.36 Å, and opposed in all of the Mn–Mn pairs at 6.01 Å and in none at 6.17 Å. The real crystal's pattern can be another.", "It isn't an altermagnet, since a translation takes one spin's atoms to the other's, which makes the two spins' bands the same at every k-point. None of the orders that were searched is one.", "The remaining notes are on the crystal's structure and ground state.", "Against the structure on which the magnetic orders were first compared, the lowest one's relaxation strains the crystal by up to 1.0%."]}}